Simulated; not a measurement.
{"formula": "TlMgFeCl5", "space_group": "C2/c", "property": "band gap", "method": {"name": "HSE06, without phonons or spin–orbit coupling, but for the values that name the coupling", "program": "dft", "known_error": "In our tests on 44 magnetic insulators of 3d metals, HSE06 missed the measured gap, mostly an edge of absorption, by 0.7 eV on average, and was usually too wide."}, "notes": ["Whether the gap is direct is judged in the zone of the magnetic cell, which is twice as large as the crystal's primitive cell and folds its bands.", "Excitations within a partly filled d shell can absorb light far below this gap.", "That is with the moments along c, and is only an estimate, since a magnet's band edges may be other states in the two methods.", "The remaining notes are on the crystal's structure and ground state.", "r²SCAN+U+rVV10 can choose the wrong magnetic order, or give one to a crystal that really has none."], "values": {"band_gap_eV": 3.65, "gap_type": "direct", "least_direct_gap_eV": 3.65, "band_gap_with_spin_orbit_eV": 3.64, "sizes_of_the_largest_moments_within_atomic_spheres_μB": {"Fe": 3.51}}, "structure": {"cell": {"a": 8.429, "b": 11.42, "c": 9.085, "beta": 110.2}, "sites": [["Tl", "4e", 0, 0.3407, 0.25], ["Mg", "4a", 0, 0, 0], ["Fe", "4e", 0, 0.6813, 0.25], ["Cl", "4e", 0, 0.0702, 0.25], ["Cl", "8f", 0.1105, 0.2004, 0.6012], ["Cl", "8f", 0.1924, 0.4281, 0.9488]], "relaxed_in": "r²SCAN+U+rVV10 (U = 2.5 eV on Fe)", "starting_structure": "a calculated one from the Alexandria database"}, "ground_state": {"method": "r²SCAN+U+rVV10", "program": "dft", "energy_above_hull_meV_per_atom": 61, "band_gap_eV": 2.95, "band_gap_with_spin_orbit_eV": 2.94, "magnetic_order": "antiferromagnetic"}, "notes_on_the_results": {"notes": ["The gap with spin–orbit coupling is HSE06's, less the 0.01 eV that the coupling takes from the gap in r²SCAN+U+rVV10 on this structure."]}, "run_times": {"this_property": ["HSE06 single point with band energies (32 atoms, 8 k-points, bands at 5 k-points, spin-polarised): 91 s on 32 vCPUs (Intel Xeon)."]}}